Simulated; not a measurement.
{"formula": "C30H28O4S4", "space_group": "P-1", "property": "spin–orbit splittings at the band edges", "method": {"name": "r²SCAN with spin–orbit coupling", "program": "dft", "known_error": "In our tests on 11 semiconductors with no atom heavier than tellurium, r²SCAN's split-off energies were typically 5% under the measured ones (in Carrier and Wei, arXiv:cond-mat/0403409), while its gaps are usually too narrow, and its spin splittings have had only one test against measurement (Sakano et al., arXiv:1205.3005)."}, "notes": ["The bands, and so the gap, were made self-consistent with spin–orbit coupling, with no atom moved.", "The crystal has an inversion, which with time reversal keeps every level twofold, so no band's spins are split.", "Coordinates of k are in the reciprocal axes of the conventional cell.", "The remaining notes are on the crystal's structure and ground state.", "In a crystal of molecules, the gap in r²SCAN+rVV10 was typically 35 to 45% narrower than by G₀W₀ in our tests."], "structure": {"cell": {"a": 8.454, "b": 9.064, "c": 9.95, "alpha": 104.05, "beta": 106.06, "gamma": 108.66}, "sites": [["C", "2i", 0.0395, 0.2818, 0.004], ["C", "2i", 0.0459, 0.8271, 0.8142], ["C", "2i", 0.0715, 0.8418, 0.9624], ["C", "2i", 0.0943, 0.3166, 0.3035], ["C", "2i", 0.179, 0.4231, 0.12], ["C", "2i", 0.2064, 0.4408, 0.2687], ["C", "2i", 0.2114, 0.0311, 0.5337], ["C", "2i", 0.2198, 0.9353, 0.6238], ["C", "2i", 0.249, 0.9942, 0.4053], ["C", "2i", 0.267, 0.8004, 0.5847], ["C", "2i", 0.2975, 0.8626, 0.3667], ["C", "2i", 0.3069, 0.7662, 0.4562], ["C", "2i", 0.3107, 0.4666, 0.8073], ["C", "2i", 0.3848, 0.654, 0.8926], ["C", "2i", 0.4264, 0.7574, 0.7983], ["H", "2i", 0.017, 0.2672, 0.8881], ["H", "2i", 0.1807, 0.9532, 0.0522], ["H", "2i", 0.1728, 0.1336, 0.5632], ["H", "2i", 0.2138, 0.4425, 0.5112], ["H", "2i", 0.1733, 0.4185, 0.7243], ["H", "2i", 0.2412, 0.0703, 0.3368], ["H", "2i", 0.2683, 0.5208, 0.097], ["H", "2i", 0.2886, 0.6826, 0.9366], ["H", "2i", 0.3061, 0.3979, 0.8832], ["H", "2i", 0.3326, 0.8351, 0.2694], ["H", "2i", 0.3955, 0.4371, 0.749], ["H", "2i", 0.4683, 0.8902, 0.8602], ["H", "2i", 0.4664, 0.258, 0.2382], ["H", "2i", 0.4891, 0.3036, 0.0111], ["O", "2i", 0.1191, 0.331, 0.4458], ["O", "2i", 0.2645, 0.6988, 0.6659], ["S", "2i", 0.1812, 0.003, 0.7887], ["S", "2i", 0.3934, 0.6129, 0.4189]], "relaxed_in": "r²SCAN+rVV10", "starting_structure": "a measured one from the Crystallography Open Database"}, "values": {"r²SCAN_gap_without_the_coupling_eV": 3.18, "r²SCAN_gap_with_the_coupling_eV": 3.18, "valence_top_at": "zone-boundary point k = (0.5, 0, −0.5)", "conduction_bottom_at": "zone-boundary point k = (0.5, 0, 0)", "valence_spin_splitting_meV": 0, "valence_spin_splitting_coefficient_α_eV_Å": 0, "conduction_spin_splitting_meV": 0, "conduction_spin_splitting_coefficient_α_eV_Å": 0}, "ground_state": {"method": "r²SCAN+rVV10", "program": "dft", "energy_above_hull_meV_per_atom": 189, "magnetic_order": "none"}, "notes_on_the_results": {"notes": ["Without the coupling, neither edge is a threefold level that lies clear of the other bands, so no split-off energy is given."]}, "run_times": {"this_property": ["r²SCAN single point, 2 runs (66 atoms): 9 s (18 k-points) and 45 s (80 k-points) on 16 vCPUs (Intel Xeon).", "r²SCAN single point with band energies, 2 runs (66 atoms, 18 k-points): 34 s (bands at 52 k-points) and 64 s (bands at 82 k-points) on 16 vCPUs (Intel Xeon).", "r²SCAN+SOC single point with band energies (66 atoms, 18 k-points, with a search for the band edges over many further k-points): 17 s on 16 vCPUs (AMD EPYC).", "Together these used 45 vCPU-minutes."]}}